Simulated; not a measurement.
{"formula": "RhSi", "space_group": "P2_1/c", "property": "relaxed structure and ground state", "method": {"name": "PBE", "program": "dft", "in_general": "The crystal is relaxed with density functional theory in a plane-wave PAW code, using PBE, a GGA functional, with spin. DFT starts from a learned potential's guess (PET-MAD or PET-OMat) where that lies near the starting structure, and from the starting structure too where the guess goes far. A few collinear magnetic orders are tried wherever a moment survives, and the relaxation keeps the starting symmetry unless such an order lowers it. All this is at 0 K, for perfectly ordered crystals, without zero-point energy, spin–orbit coupling, a Hubbard U or long-range dispersion forces."}, "structure": {"cell": {"a": 4.608, "b": 4.597, "c": 5.612, "beta": 115.25}, "sites": [["Rh", "4e", 0.2, 0.1436, 0.3816], ["Si", "4e", 0.2877, 0.6471, 0.5586]], "relaxed_in": "PBE", "starting_structure": "a measured one from the Crystallography Open Database", "before_relaxation": {"space_group": "P2_1/c", "cell": {"a": 4.588, "b": 4.568, "c": 5.535, "beta": 115.92}, "sites": [["Rh", "4e", 0.1994, 0.1499, 0.3994], ["Si", "4e", 0.303, 0.638, 0.606]]}}, "values": {"volume_Å3_per_atom": 13.44, "density_g_per_cm3": 8.09, "formation_energy_eV_per_atom": -0.803, "band_gap_eV": 0.0, "magnetic_order": "none"}, "measured": ["Measured at an unlisted temperature: a = 4.588 Å, b = 4.568 Å, c = 5.535 Å and β = 115.92° (Schellenberg et al., Journal of the Less-Common Metals 109, 261, 1985; COD 1540903). The relaxed volume is 3.1% larger. In the measured cell, the relaxed fractional coordinates put every atom within 0.25 Å of its measured place."], "notes_on_the_results": {"notes": ["Relaxed RhSi: space group P2_1/c, 8 atoms in the primitive cell, 13.44 Å³ per atom, 8.09 g/cm³", "Neighbours: Rh has 7 Si (6 at 2.42 to 2.59 and 1 at 3.02 Å) and 6 Rh at 2.83 to 3.00 Å. Si has 7 Rh (6 at 2.42 to 2.59 and 1 at 3.02 Å) and 4 Si (1 at 2.68, 1 at 2.79 and 2 at 2.96 Å).", "DFT ends in this structure both from the starting structure and from a learned potential's guess.", "Formation energy: −0.803 eV per atom, from fcc Rh (space group Fm-3m) and Si (space group Fd-3m).", "Magnetism: no moments. No lower state came from starting with parallel spins.", "Band gap (PBE): none, as the valence and conduction bands overlap, by at least 0.43 eV. The density of states at the Fermi level, averaged over about 0.1 eV, is 0.08 per eV per atom."]}, "run_times": {"this_calculation": ["PBE single point, 6 runs (8 atoms): from 6 s (100 k-points, spin-polarised) to 12 s (810 k-points) on 4 vCPUs (AMD EPYC), summing to 45 s.", "PBE relaxation (8 atoms, 350 k-points, 6 steps): 8 s on 16 vCPUs (Intel Xeon).", "PBE relaxation (8 atoms, 150 k-points, 6 steps): 9 s on 4 vCPUs (AMD EPYC).", "PBE single point with band energies, 2 runs (8 atoms, 420 k-points): 7 s (bands at 560 k-points) and 25 s (bands at 1,909 k-points) on 16 vCPUs.", "PBE single point with band energies, 2 runs (8 atoms, 420 k-points): 9 s (bands at 35 k-points) and 9 s (bands at 10 k-points) on 4 vCPUs (AMD EPYC).", "Together these used 15 vCPU-minutes."]}}